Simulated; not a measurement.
{"formula": "CuAg8", "space_group": "P-31m", "property": "plasma frequency and Fermi velocity", "method": {"name": "r²SCAN", "program": "The DFT code and BoltzTraP2 26.3.1", "known_error": "In our tests on 28 metals, its plasma frequencies missed the measured ones by 13% in the median and were mostly too high, most of all in the magnets Fe and FeSn, at 1.7 and 2.6 times the measured."}, "notes": ["BoltzTraP2 interpolated the bands from 16000 irreducible k-points. The sums over the Fermi surface are at 300 K, without spin–orbit coupling. The plasma frequency is Drude's, unscreened. All electrons are taken to have one mean free path λ, which isn't calculated. Correlations that make electrons heavier are left out."], "caution": "The crystal's structure or ground state is in some doubt; see the notes after the results.", "values": {"plasma_frequency_eV": 8.6, "rms_fermi_velocity_1e5_m_per_s": 13.5, "resistivity_times_mean_free_path_1e-16_ohm_m2": 9.23, "lowest_plasma_frequency_eV": 8.2, "highest_plasma_frequency_eV": 8.79, "resistivity_times_mean_free_path_along_best_axis_1e-16_ohm_m2": 8.89, "resistivity_times_mean_free_path_along_worst_axis_1e-16_ohm_m2": 9.99}, "structure": {"cell": {"a": 4.971, "c": 7.016}, "sites": [["Cu", "1a", 0, 0, 0], ["Ag", "2c", "1/3", "2/3", 0], ["Ag", "6k", 0.329, 0, 0.3292]], "relaxed_in": "r²SCAN", "starting_structure": "a calculated one from the Open Quantum Materials Database"}, "ground_state": {"method": "r²SCAN", "program": "dft", "energy_above_hull_meV_per_atom": 46, "magnetic_order": "none"}, "notes_on_the_results": {"notes": ["The plasma frequency is 8.79 eV in the ab plane and 8.20 along c, with a root mean square of 8.60. On their own k-mesh, these sums have 0.26 states per eV and atom at the Fermi level.", "The resistivity times λ is 8.89 × 10⁻¹⁶ Ω m² in the ab plane and 9.99 along c, with a harmonic mean of 9.23.", "The remaining notes are on the crystal's structure and ground state.", "Another structure of this formula, one from OQMD in space group I4/mmm, lies 15 meV per atom below the crystal."]}, "run_times": {"this_property": ["r²SCAN single point with band energies (9 atoms, 384 k-points, bands at 80 k-points): 28 s on 4 vCPUs (Intel Xeon).", "r²SCAN single point with band energies, 40 runs (9 atoms, 384 k-points): from 14 s (bands at 512 k-points) to 57 s (bands at 888 k-points) on 16 vCPUs, summing to 19 min.", "BoltzTraP2, band interpolation and Boltzmann transport, 5 runs (9 atoms, 5 bands): from 8 s (80 irreducible k-points) to 43 s (2,662 irreducible k-points) on 4 vCPUs (AMD EPYC), summing to 81 s.", "BoltzTraP2, band interpolation and Boltzmann transport, 2 runs (9 atoms, 5 bands): 3.9 min (7,456 irreducible k-points) and 17 min (16,000 irreducible k-points) on 32 vCPUs (AMD EPYC).", "Together these used 17 vCPU-hours."]}}